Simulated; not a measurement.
{"title": "Ru dissolved in IrSi", "series": ["Guests in IrSi, between the sites", "Guests in IrSi, on the Ir site", "Guests in IrSi, on the Si site", "Ru in silicides, between the sites", "Ru in silicides, on a metal's site", "Ru in silicides, on a non-metal's site"], "method": "Plane-wave PAW DFT in our DFT code, in a neutral periodic cell of the ideal crystal, of fixed size, at 0 K, with no zero-point energy or spin–orbit coupling. The learned potential PET-OMat-S 1.0 proposed starting structures, and gives none of the values. r²SCAN relaxed them with quicker settings: a 2×2×2 k-mesh, a smearing of 0.2 eV, coarser grids, larger cores for a host's late metals, and plane waves that fade out around 390 eV. r²SCAN's energies are single points at those structures, on a 6×6×5 mesh (interpolated from a coarser one) with that cutoff at 570 eV and a search for lower electronic and magnetic states, and are extrapolated from a smearing of 0.1 eV to none. PBEsol, RPBE and optB86b-vdW gave single points on the coarse mesh, with spin only where r²SCAN has moments and with those structures stretched to each one's own lattice, and take r²SCAN's correction for the mesh.", "definitions": "A solution energy is that of putting one guest atom in the crystal, and is positive where that costs energy. The guest comes from hexagonal close-packed Ru. A removed host atom goes to a reservoir at either of two limits. Each is where the host meets that pure element (face-centred cubic Ir; diamond-cubic Si) or, if that comes first, where the other element's vacancies cost nothing. Each method has its own limits, which are named as in r²SCAN. These are outer bounds, which ignore antisites, the host's other compounds and any that the guest would form. A relaxation volume is by how much the defect would swell the crystal at a fixed shape (which the bulk modulus also assumes), from the cell's pressure. The strain energy is roughly what that swelling would take off the solution energy, and hasn't been taken off. A route's highest saddle includes the making of any vacancy, and so is its activation energy in equilibrium, along its easiest direction. Routes and sites that aren't listed aren't compared, and may be lower.", "known_errors": "These solution energies haven't been checked against measurements. Interstitials' barriers in compounds haven't been checked against measurements. In compounds, activation energies were on average 51% off the measured ones, and 9 of 10 were too high. That misses our mark for the values. In tests, a final mesh 1.6 times as dense moved 9 solution energies by 0.03 eV on average (0.9% of their size, and 0.06 eV at most). Cells of twice the size moved 15 solution energies by 0.05 eV on average (1.4% of their size, and 0.19 eV at most). VASP in our DFT code's place moved 9 solution energies by 0.01 eV on average (0.3% of their size, and 0.03 eV at most).", "doubts": ["Some of these results are doubtful; see the notes after them."], "host": {"name": "IrSi", "structure": "MnP type", "space_group": "Pnma (62)", "r²SCAN lattice constants, Å": [5.54, 3.259, 6.265], "r²SCAN bulk modulus, GPa": 242, "supercell": "96 sites, at least 11.61 Å from their images", "formation energy, eV per atom": {"r²SCAN": -0.73, "PBEsol": -0.73, "RPBE": -0.66, "optB86b-vdW": -0.65}, "r²SCAN mean Bader charges, e": {"Ir": -1.32, "Si": 1.32}, "r²SCAN chemical potentials, in eV from the pure elements'": {"Ir-rich": {"Ir": 0.0, "Si": -1.46}, "Si-rich": {"Ir": -1.46, "Si": 0.0}}}, "sites": {"on the Ir site": {"solution energy, eV": {"against pure Ir": {"r²SCAN": 0.39, "PBEsol": 0.29, "RPBE": 0.35, "optB86b-vdW": 0.37}, "Ir-rich": {"r²SCAN": 0.39, "PBEsol": 0.29, "RPBE": 0.35, "optB86b-vdW": 0.37}, "Si-rich": {"r²SCAN": -1.08, "PBEsol": -1.17, "RPBE": -0.97, "optB86b-vdW": -0.93}}, "agreement": "r²SCAN, PBEsol, RPBE and optB86b-vdW put its value against pure Ir from 0.29 to 0.39 eV, a spread of 26% of r²SCAN's value.", "in r²SCAN": {"guest's nearest atoms' distances, Å": {"Si": [2.42, 2.42, 2.43, 2.45, 2.52, 2.52], "Ir": [2.84, 2.86, 3.04, 3.04, 3.15]}, "guest's Bader charge, e": -0.57, "guest's Bader volume, Å³": 16.2, "guest's moment, μB": 0.0, "relaxation volume, Å³": -0.9, "those distances in the perfect crystal, Å": {"Si": [2.4, 2.4, 2.44, 2.46, 2.56, 2.56], "Ir": [2.83, 2.83, 3.04, 3.04]}, "guest's distance from the site, Å": 0.04, "largest move of a host atom, Å": 0.11, "strain energy of the fixed cell, eV": 0.0, "atoms around the guest (x y z from it, Å)": "Si -1.05 1.57 1.51; Si -1.05 -1.57 1.51; Si -1.78 0.00 -1.65; Si 0.98 0.00 2.25; Si 1.73 1.61 -0.87; Si 1.74 -1.61 -0.87; Ir 2.77 0.00 0.60; Ir -2.80 0.00 0.60; Ir -0.04 -1.65 -2.55; Ir -0.04 1.65 -2.55; Ir -0.02 -3.15 0.04; Ir -0.02 3.15 0.04"}}, "on the Si site": {"solution energy, eV": {"against pure Si": {"r²SCAN": 3.61, "PBEsol": 3.79, "RPBE": 3.35, "optB86b-vdW": 3.43}, "Ir-rich": {"r²SCAN": 2.15, "PBEsol": 2.33, "RPBE": 2.02, "optB86b-vdW": 2.13}, "Si-rich": {"r²SCAN": 3.61, "PBEsol": 3.79, "RPBE": 3.35, "optB86b-vdW": 3.43}}, "agreement": "r²SCAN, PBEsol, RPBE and optB86b-vdW put its value against pure Si from 3.35 to 3.79 eV, a spread of 12% of r²SCAN's value.", "in r²SCAN": {"guest's nearest atoms' distances, Å": {"Ir": [2.51, 2.51, 2.59, 2.6, 2.72, 2.73], "Si": [2.59, 2.61]}, "guest's Bader charge, e": 0.17, "guest's Bader volume, Å³": 14.6, "guest's moment, μB": 0.0, "relaxation volume, Å³": 3.5, "those distances in the perfect crystal, Å": {"Ir": [2.4, 2.4, 2.44, 2.46, 2.56, 2.56], "Si": [2.71, 2.71]}, "guest's distance from the site, Å": 0.2, "largest move of a host atom, Å": 0.28, "strain energy of the fixed cell, eV": 0.01, "atoms around the guest (x y z from it, Å)": "Ir -0.89 1.90 1.37; Ir -0.89 -1.90 1.38; Ir 1.86 0.00 -1.80; Si -1.86 -1.57 -0.90; Ir -0.83 0.01 -2.46; Si -1.86 1.58 -0.91; Ir 1.87 -1.81 0.78; Ir 1.87 1.83 0.78; Si 0.16 -3.32 -0.21; Si 0.16 3.33 -0.21; Si -2.55 0.00 2.16"}}, "added, as an interstitial": {"solution energy, eV": {"r²SCAN": 2.3, "PBEsol": 2.34, "RPBE": 2.04, "optB86b-vdW": 2.07}, "agreement": "r²SCAN, PBEsol, RPBE and optB86b-vdW put it from 2.04 to 2.34 eV, a spread of 13% of r²SCAN's value.", "in r²SCAN": {"form": "The guest lies off the sites, 1.87 Å from the nearest.", "guest's nearest atoms' distances, Å": {"Si": [2.25, 2.26, 2.28, 2.32], "Ir": [2.6, 2.63, 2.64, 2.64, 2.69, 2.75]}, "guest's Bader charge, e": -1.15, "guest's Bader volume, Å³": 15.1, "guest's moment, μB": 0.0, "relaxation volume, Å³": 18.4, "atoms around the guest (x y z from it, Å)": "Si 0.01 -1.77 -1.39; Si 0.04 1.98 -1.09; Si 2.28 0.04 -0.03; Si -0.79 0.08 2.18; Ir 1.08 -1.95 1.33; Ir -1.70 -1.86 0.74; Ir -1.73 0.08 -1.98; Ir 1.07 2.03 1.30; Ir -1.71 1.94 0.73; Ir 0.99 0.16 -2.56; Si -3.35 0.04 -0.17", "strain energy of the fixed cell, eV": 0.19}}}, "compared": {"Ir-rich": {"lowest of these sites": {"r²SCAN": "Ir site", "PBEsol": "Ir site", "RPBE": "Ir site", "optB86b-vdW": "Ir site"}, "each route's highest saddle over the guest on its lowest site, eV": {"as an interstitial": {"r²SCAN": 3.8, "PBEsol": 3.85, "RPBE": 3.53, "optB86b-vdW": 3.68}, "by Ir vacancies": {"r²SCAN": 4.71, "PBEsol": 4.72, "RPBE": 4.21, "optB86b-vdW": 4.2}}, "lowest of these routes": {"r²SCAN": "as an interstitial", "PBEsol": "as an interstitial", "RPBE": "as an interstitial", "optB86b-vdW": "as an interstitial"}}, "Si-rich": {"lowest of these sites": {"r²SCAN": "Ir site", "PBEsol": "Ir site", "RPBE": "Ir site", "optB86b-vdW": "Ir site"}, "each route's highest saddle over the guest on its lowest site, eV": {"as an interstitial": {"r²SCAN": 5.26, "PBEsol": 5.3, "RPBE": 4.86, "optB86b-vdW": 4.97}, "by Ir vacancies": {"r²SCAN": 3.24, "PBEsol": 3.26, "RPBE": 2.88, "optB86b-vdW": 2.91}}, "lowest of these routes": {"r²SCAN": "by Ir vacancies", "PBEsol": "by Ir vacancies", "RPBE": "by Ir vacancies", "optB86b-vdW": "by Ir vacancies"}}}, "notes_on_the_results": {"doubts": ["The route by Ir vacancies has doubts, which its own record lists."]}, "run_times": ["r²SCAN relaxation of the perfect supercell, in our DFT code (96 atoms): 40 s on 16 vCPUs (AMD EPYC).", "r²SCAN single points at the full cutoff, on the fine mesh with a search for lower electronic states, and on the coarse mesh, in our DFT code, 8 runs (96 to 97 atoms): 33 to 52 s each on one H100.", "single points in PBEsol, RPBE, optB86b-vdW, in our DFT code, 4 runs (96 to 97 atoms): 11 to 25 s each on one H100.", "relaxations of a reference crystal or molecule in each functional, in our DFT code, 8 runs (1 to 8 atoms): 8 to 105 s each on 8 vCPUs (AMD EPYC).", "a search for single sites' forms with the learned potential PET-OMat-S 1.0, which only proposes structures, 2 runs (96 atoms): 45 to 62 s each on 4 vCPUs (Intel Xeon).", "r²SCAN relaxations of one site, in our DFT code, 2 runs (96 atoms): 151 to 165 s each on 8 vCPUs (AMD EPYC 9755).", "a search for forms and paths with the learned potential PET-OMat-S 1.0, which only proposes structures, 2 runs (97 atoms): 1,191 to 2,097 s each on 8 vCPUs (AMD EPYC, Intel Xeon).", "a stretch of the search for the lowest path, which is many r²SCAN relaxations and elastic bands, in our DFT code (97 atoms): 318 s on one H100."]}